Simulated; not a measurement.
{"property": "capture of carriers at a defect's level", "host": "monoclinic ZrO₂", "formula": "ZrO2", "space_group": "P2_1/c", "defect": "Si on a site of Zr", "symbol": "Si_Zr", "level": "(+1/0)", "method": "Every value is calculated by DFT, and not measured, in our plane-wave PAW DFT code. Each is under its method's name: the screened hybrid HSE06; DD-r²SCAN, which is r²SCAN with a share of 1/ε∞ = 0.206 of unscreened exact exchange; the middle-range hybrid HISS; or plain r²SCAN, whose gap is too narrow. The cell has 144 sites, on r²SCAN's lattice, with one mean-value k-point and smooth cutoffs centred on 510 eV (HSE06 and HISS) and 540 eV (DD-r²SCAN and r²SCAN). Each charge's start came from a search of many sites, shapes and spins in r²SCAN and HSE06, on an earlier build. HSE06 relaxed those starts. To find two states that a downhill path joins, one charge's structure is then given the other charge and relaxed. Each method relaxed both states at those spins, and followed each along the line through the minima, with closed shells kept unpolarised. Lower electronic states were searched for at both minima's structures, and not at the other points. The points take a looser SCF tolerance than the default, which moved a test's energy by under 0.2 meV. Where the carrier leaves its orbital on the defect, the difference of the two curves is extended as a straight line. Levels have Kumagai and Oba's correction (Phys. Rev. B 89, 195205), and count from that method's own band edges. The ions beyond the cell are added, as a second vibration that a point charge displaces, to the relaxation energies, Huang–Rhys factors, light, barriers and cross-sections. Cross-sections follow Alkauskas, Yan and Van de Walle (Phys. Rev. B 90, 075202), on each method's anharmonic curves. All take HSE06's electron–phonon coupling with the bands within 26 meV of the edge, uncorrected for the cell's charge, and a point charge's Sommerfeld factor at HSE06's harmonic mean mass. That analysis is by our own code. There is no spin–orbit coupling, dispersion term, vibrational entropy or narrowing of the gap by vibrations.", "lab_check": {"result": "This kind missed most of the marks that were set before it was compared with measurements. Only its levels passed. The figures are HSE06's, mostly for Si, Ge and GaN, and no gate oxide or silicon nitride was checked.", "levels": "Passed in HSE06 and DD-r²SCAN, and missed in the other two. 55 of 57 were found, and missed by 0.13 eV on average (10% of the gap), and by up to 0.67. DD-r²SCAN's missed by 0.13, HISS's by 0.18 and r²SCAN's by 0.28. Differences within a host missed by 0.14 eV, which is 90% of their mean size, though those over 0.2 eV had the right sign in 93% of pairs. The only three in oxides (Ga₂O₃ and ZnO) were all about 0.4 eV too shallow (34 to 71% of their depth). HSE06's gaps of GaN and AlN are 8% too narrow, and the other hybrids' 5 to 16% too wide. Oxides' gaps may be further off.", "relaxation_energies": "Missed. 20 were too large by 0.17 eV on average (53% of the measured mean), as an offset and not a factor, and the other hybrids' were larger still. In GaN about 0.07 eV of that comes from how the measured ones are defined. Changes within a host were good to 28%, and those over 0.1 eV had the right sign in 96% of pairs. Ten phonon energies were 37% too low, largely as they leave out the ions beyond the cell.", "light": "Missed. All 16 energies were too low, by 0.45 eV on average (17%; DD-r²SCAN's missed by 12% and HISS's by 11%) and by up to 1.3 in ZnO, though changes over 0.2 eV within a host all had the right sign. Ten widths in GaN were within 11% on average, but their order was unreliable.", "cross_sections": "Missed badly. 30 of 44 got a value. The 16 that release under three times their relaxation energy were off by a median factor of 10, and by up to 10⁵. The other 14 were off by a median factor of about 6,000, and by up to 10¹⁰ or more, nearly all too low, as were all 7 at attractive centres.", "barriers": "Missed. The cross-sections' own had a value for only 11, which missed by 0.02 eV on average, or as much as their size. Of the 16 classical barriers on the curves, 8 were under 0.1 eV, and the rest were 0.12 to 2.3 eV. So a high barrier or a small cross-section here doesn't show that the real capture is slow."}, "known_error": "A random sample, of 69 levels of 25 defects, was repeated in HSE06 in a cell about twice as large, at one k-point. In gaps over 2 eV the levels moved by 0.3% of the gap on average, the relaxation energies by 1.5% of their mean and the barriers by 5% of theirs. In narrower gaps those were 1.3%, 7% and 27%, the last mostly in a few cases. Cross-sections typically moved under twofold, but at worst by over 10⁵ (in Ge). By the later, fuller set of those repeats, about one in nine distances between the minima, and one in seven Huang–Rhys factors, moved by 10% or more. Searching 26 crossings in all coordinates changed their barriers by about 20% of their mean, and lowered 5 by over 0.1 eV. In a small cell, VASP's HSE06 repeated 172 sums of the two relaxation energies to 0.3% of their mean in the wider gaps, and to 0.5% in the narrower. In one more it ended in another electronic state, and was 55% higher. A barrier that rests on an extended curve is rough. Searching 61 defects again, with three times the random moves, found a lower state at 7 of their 183 stable charges (4%).", "definitions": "Q is the mass-weighted distance along the straight line from the higher charge's minimum (x = 0) to the lower's (x = 1). A charge's relaxation energy is its energy at the other's structure above its own minimum. Its phonon energy is from the cell's curvature along Q about that minimum, and its Huang–Rhys factor counts the phonons in its relaxation. A barrier on the curves is the least classical energy at which the two states meet, with the carrier at its band's edge. Tunnelling or a crossing off the line can make a real activation energy far lower, and a repulsive centre's field adds to it. Marcus's is (released − λ)²/4λ, for the mean relaxation energy λ, where the two are within twofold. A capture is inverted if it releases more than the final charge's relaxation energy. Light's energies are vertical ones, between the level and that band's edge. They're given where they lie in the gap and both charges keep the carrier on the defect, and don't show that it glows. A width is at half height, for a Gaussian. It takes one vibration along the line for all those in the cell, and so is narrower than they would give wherever soft and stiff ones both take part. A cross-section is for direct capture by many phonons alone, into one final structure, and is the coefficient over √(3kT/m), with the density-of-states mass. It leaves out capture through excited or hydrogen-like states, other vibrations, Auger capture and light, so a real one can be far larger. The carrier is taken to be in its band, though many oxides trap holes by themselves. A host's atom between the sites, with an empty site beside it, has sometimes just swung aside by about 1 Å, with its bonds whole. A small v is a vacancy.", "notes_with_values_in_HSE06_unless_they_name_another_method": ["In this host HSE06 traps a hole with no defect, about 0.18 eV from its band's edge. So a defect binds one only by as much as its level is deeper than that.", "Some of these results are doubtful; see the notes after them."], "band_gap_eV": {"HSE06": 5.29, "DD-r²SCAN": 6.01, "HISS": 6.14, "r²SCAN": 4.15}, "level_above_valence_band_eV": {"HSE06": 1.04, "DD-r²SCAN": 1.48, "HISS": 1.64, "r²SCAN": 0.36}, "distance_between_the_minima_u½Å": {"HSE06": 2.91, "DD-r²SCAN": 2.81, "HISS": 2.87, "r²SCAN": 2.73}, "longest_move_of_an_atom_Å": {"HSE06": 0.22, "DD-r²SCAN": 0.22, "HISS": 0.2, "r²SCAN": 0.29}, "part_of_each_relaxation_energy_from_ions_beyond_the_cell_eV": 0.27, "states": [{"charge": 1, "net_spin_μB": 1, "structure_in_HSE06": "One Si lies between the sites, with 4 O at 1.62 to 1.70 Å. A 7-fold site of Zr is empty, 1.43 Å from the Si.", "relaxation_is_a_rough_one_from_an_extended_curve_in": "HSE06 and r²SCAN", "relaxation_energy_eV": {"HSE06": 1.3, "DD-r²SCAN": 1.38, "HISS": 1.57, "r²SCAN": 1.03}, "phonon_energy_meV": {"HSE06": 34, "DD-r²SCAN": 35, "HISS": 36, "r²SCAN": 32}, "Huang_Rhys_factor": {"HSE06": 34.0, "DD-r²SCAN": 35.0, "HISS": 39.0, "r²SCAN": 27.0}}, {"charge": 0, "net_spin_μB": 0, "structure_in_HSE06": "One Si lies between the sites, with 4 O at 1.61 to 1.70 Å. A 7-fold site of Zr is empty, 1.44 Å from the Si.", "relaxation_energy_eV": {"HSE06": 1.54, "DD-r²SCAN": 1.55, "HISS": 1.64, "r²SCAN": 1.39}, "phonon_energy_meV": {"HSE06": 36, "DD-r²SCAN": 39, "HISS": 40, "r²SCAN": 35}, "Huang_Rhys_factor": {"HSE06": 39.0, "DD-r²SCAN": 36.0, "HISS": 38.0, "r²SCAN": 35.0}}], "electron_capture": {"reaction": "Si_Zr(+1) + e⁻ → Si_Zr(0)", "centre": "attractive", "energy_released_eV": {"HSE06": 4.25, "DD-r²SCAN": 4.53, "HISS": 4.5, "r²SCAN": 3.8}, "Marcus's_barrier_eV": {"HSE06": 1.41, "DD-r²SCAN": 1.61, "HISS": 1.31, "r²SCAN": 1.38}, "emitted_light_eV": {"HSE06": 2.71, "DD-r²SCAN": 2.98, "HISS": 2.86, "r²SCAN": 2.41}, "its_width_at_0_K_eV": {"HSE06": 0.62, "DD-r²SCAN": 0.61, "HISS": 0.62, "r²SCAN": 0.62}, "absorbed_light_that_frees_the_carrier_eV": {"DD-r²SCAN": 5.9, "HISS": 6.06}, "doubts_on_the_cross_section": "The coupling along the line is very weak, as it is where symmetry forbids it, so other vibrations, or a band just past the edge, may carry the capture. An attractive centre often captures much faster through its hydrogen-like states.", "direct_multiphonon_cross_section_at_300_K_cm²": {"HSE06": "under 1e-24", "r²SCAN": "under 1e-24"}, "in_HSE06": {"coupling_eV_per_u½Å": 0.0017, "coupling_taken_at": "Si_Zr(+1)", "Sommerfeld_factor_at_300_K": 9.7}}, "hole_capture": {"reaction": "Si_Zr(0) + h⁺ → Si_Zr(+1)", "centre": "neutral", "energy_released_eV": {"HSE06": 1.04, "DD-r²SCAN": 1.48, "HISS": 1.64, "r²SCAN": 0.36}, "barrier_rests_on_an_extended_curve_in": "HSE06, DD-r²SCAN, HISS and r²SCAN", "barrier_on_the_curves_eV": {"HSE06": 0.02, "DD-r²SCAN": 0.0, "HISS": 0.0}, "Marcus's_barrier_eV": {"HSE06": 0.03, "DD-r²SCAN": 0.0, "HISS": 0.0, "r²SCAN": 0.15}, "emitted_light_eV": {"DD-r²SCAN": 0.11, "HISS": 0.07}, "absorbed_light_that_frees_the_carrier_eV": {"HSE06": 2.58, "DD-r²SCAN": 3.03, "HISS": 3.28, "r²SCAN": 1.74}, "doubts_on_the_cross_section": "A value over 1.3e-14 cm² passes what s-wave scattering allows at 300 K, so it only shows that the capture is very fast.", "direct_multiphonon_cross_section_at_300_K_cm²": {"HSE06": 1.9e-14, "r²SCAN": 3.4e-16}, "in_HSE06": {"coupling_eV_per_u½Å": 0.033, "coupling_taken_at": "Si_Zr(+1)", "Sommerfeld_factor_at_300_K": 1.0, "coefficient_at_300_K_cm³_per_s": 1.2e-07, "cross_section_cm²": {"150 K": 2.7e-14, "450 K": 1.4e-14}, "its_activation_energy_near_300_K_eV": -0.02}}, "agreement_between_methods": {"the_level_lies": {"in the gap's lower half": "HSE06, DD-r²SCAN, HISS and r²SCAN"}, "the_lower_barrier_on_the_curves_is": {"the hole's": "HSE06, DD-r²SCAN, HISS and r²SCAN"}, "the_electron's_capture_is": {"inverted": "HSE06, DD-r²SCAN, HISS and r²SCAN"}, "the_hole's_capture_is": {"not inverted": "HSE06 and r²SCAN", "inverted": "DD-r²SCAN and HISS"}, "range_of_λ_among_the_hybrids_as_percent_of_its_mean": 12}, "atoms_in_HSE06": {"orbital_that_takes_the_carrier": "By Löwdin's projections at x = 0.5 and one k-point, which can make like atoms differ, it has 66% on O6 (mostly p) and 12% on O11 (mostly p), and 3% on the half of the atoms that is furthest from the defect.", "columns": "atom | place at x = 0, in Å from the defect's middle | move to x = 1, in Å | moments at x = 0 and 1, in μB | Bader charges likewise", "nearest_atoms": ["Si1 | -0.47 0.30 0.45 | 0.00 0.01 0.02 | 0.00 0.00 | 3.29 3.29", "O1 | -1.18 0.91 -0.87 | 0.00 0.04 0.04 | 0.02 0.00 | -1.53 -1.53", "O2 | -0.73 -1.31 0.46 | -0.01 0.01 0.04 | 0.01 0.00 | -1.57 -1.57", "O3 | 0.97 1.00 0.86 | 0.00 0.00 0.01 | 0.00 0.00 | -1.56 -1.56", "O4 | -1.41 1.16 1.57 | 0.01 0.01 0.03 | 0.00 0.00 | -1.55 -1.55", "O5 | 2.14 -1.54 -1.59 | 0.07 0.01 0.01 | 0.03 0.00 | -1.33 -1.34", "O6 | -0.30 -0.98 -2.63 | -0.09 -0.10 0.17 | 0.77 0.00 | -0.82 -1.27", "O7 | 1.72 1.40 -1.77 | 0.01 0.00 0.00 | 0.00 0.00 | -1.32 -1.32", "Zr1 | -2.06 0.20 -2.72 | 0.15 -0.11 0.03 | 0.01 0.00 | 2.74 2.73", "Zr2 | 1.02 -2.53 -3.09 | -0.12 0.10 0.04 | 0.00 0.00 | 2.73 2.71", "O9 | -3.56 1.31 -1.67 | 0.01 -0.01 0.02 | 0.00 0.00 | -1.39 -1.40", "O10 | 1.56 -4.03 -1.69 | -0.03 0.03 0.00 | 0.00 0.00 | -1.38 -1.39", "O11 | 0.09 -1.72 -4.89 | 0.06 -0.09 -0.14 | 0.14 0.00 | -1.27 -1.34", "O12 | -3.16 1.20 -4.31 | 0.02 -0.01 -0.01 | 0.00 0.00 | -1.39 -1.39", "O13 | 2.03 -4.03 -4.32 | 0.00 -0.02 0.00 | 0.00 0.00 | -1.39 -1.39"]}, "curves_in_HSE06": {"columns": "x | Q in u½Å | the cell's energy in eV above its own minimum, of Si_Zr(+1) | of Si_Zr(0). Brackets mark a point that the curve leaves out, as one charge's electrons are changing their state there or before it, and a dash one that wasn't obtained.", "points": ["-1.45 | -4.22 | 2.610 | 7.225", "-1.07 | -3.13 | 1.408 | 5.285", "-0.71 | -2.07 | 0.607 | 3.641", "-0.35 | -1.03 | 0.148 | 2.302", "0.00 | 0.00 | 0.000 | 1.268", "0.25 | 0.73 | 0.070 | 0.718", "0.50 | 1.46 | 0.274 | 0.322", "0.75 | 2.19 | 0.592 | 0.081", "1.00 | 2.91 | (0.954) | 0.000", "1.33 | 3.88 | (1.184) | 0.142", "1.68 | 4.88 | – | 0.602", "2.03 | 5.91 | – | 1.401", "2.40 | 6.99 | – | 2.598"]}, "host_crystal": {"primitive_cell_Å": ["5.1534 0.0000 -0.0098", "0.0000 5.2249 0.0000", "-0.8617 0.0000 5.2606"], "supercell_matrix": [[-1, -2, -1], [1, -2, 1], [-2, 1, 1]], "nearest_image_Å": 12.5, "means_over_directions_in_r²SCAN": {"optical_permittivity": 4.86, "static_permittivity": 20.1, "mean_longitudinal_optical_phonon_meV": 87}, "masses_of_one_band_and_valley_in_HSE06": {"electron": {"density_of_states": 3.1, "harmonic_mean": 1.4}, "hole": {"density_of_states": 3.3, "harmonic_mean": 2.6}}}, "notes_on_the_results": {"notes_with_values_in_HSE06_unless_they_name_another_method": ["In Si_Zr(+1), Si has left its site.", "This Si_Zr(0) lies 0.25 eV above the lowest that was found at that charge, and so is metastable. The level between the two charges' lowest states is at 0.80 eV from the valence band's edge.", "In Si_Zr(0), Si has left its site.", "In DD-r²SCAN and HISS an atom ended over 0.25 Å from its start, so the values are for another structure than HSE06's.", "In DD-r²SCAN the carrier changes its orbital on the defect between the minima. The curves keep to one orbital, so barriers beyond that change are less sure."]}, "run_times": ["HSE06 relaxation and search for lower electronic states in our DFT code, 4 runs (144 atoms): 20 to 38 s each on one H200.", "HSE06 in our DFT code: both charges' relaxations, the points of both curves, and the searches for lower electronic states (144 atoms): 163 s on one H200.", "HSE06 relaxation of the perfect supercell, and band edges in the primitive cell, in our DFT code (144 atoms): 16 s on one H200.", "HSE06 electron–phonon couplings with the band edges in our DFT code (144 atoms): 114 s on one H200.", "DD-r²SCAN in our DFT code: both charges' relaxations, the points of both curves, and the searches for lower electronic states (144 atoms): 219 s on one H200.", "DD-r²SCAN relaxation of the perfect supercell, and band edges in the primitive cell, in our DFT code (144 atoms): 24 s on one H200.", "HISS in our DFT code: both charges' relaxations, the points of both curves, and the searches for lower electronic states (144 atoms): 234 s on one H200.", "HISS relaxation of the perfect supercell, and band edges in the primitive cell, in our DFT code (144 atoms): 33 s on one H200.", "r²SCAN in our DFT code: both charges' relaxations, the points of both curves, and the searches for lower electronic states (144 atoms): 627 s on 32 vCPUs (Intel Xeon).", "r²SCAN relaxation of the perfect supercell, and band edges in the primitive cell, in our DFT code (144 atoms): 12 s on 32 vCPUs (AMD EPYC)."]}